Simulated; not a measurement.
{"formula": "BiCu2O2(AsO4)", "space_group": "Pnma", "property": "orbital make-up of the electronic states", "method": {"name": "r²SCAN+U (U = 3 eV on Cu), with Löwdin's projections of the states", "program": "our DFT code", "known_error": "In our tests on eleven compounds of Cr to Ni, VASP's U, which acts on other orbitals than our DFT code's, gave the d states 1 to 9 points more of the valence edge, in one made the lowest empty state another band's, and moved the d states' centre up by up to 0.4 eV and the anion's p down by up to 0.6 in the five where those were compared, while another choice of orbitals often changes a share by 10 to 60% of itself."}, "notes": ["Our DFT code projects the states on free atoms' orbitals, made orthogonal by Löwdin's method, and our own script averages over energy, so counts and shares are approximate.", "A shell's centre is the mean energy of the middle 80% of its filled states, over all its element's atoms, and its marks are the means around their 10% and 90% points. Its count includes its share of the bonds, so a formally empty shell has one too.", "What a shell has below the lowest energy that is counted, as in the 2s bands of N, O and F, is left out, so its count can be short.", "Energies are from the valence-band top, and states are counted down to −12 eV, or −17 for Bi 6s and As 4s. A shell may have gaps between its marks, so its centre is a mean and needn't be a level. Weight in a distant band can pull a mark far out, and the centre too.", "The U lowers the filled states of the shell that it acts on and raises the empty ones, so these figures depend on its size.", "The shares of the highest filled and the lowest empty state are means over any states that are degenerate with them. Those within 0.3 eV can differ, since a flatter band nearby can outweigh that state.", "The rest of the states lies in shells that aren't named, such as most elements' outer s, or in no orbital, as between the atoms. Most metals' empty p shells aren't projected on, so their neighbours' counts and shares take in part of that weight.", "These states are calculated without spin–orbit coupling, which would split Bi 6p.", "The remaining notes are on the crystal's structure and ground state.", "In our tests on ten oxides and oxychlorides of divalent Cu, the gap in r²SCAN with a U missed measured ones by 0.4 eV on average, and was from 1.0 too narrow to 0.4 too wide.", "r²SCAN+U can choose the wrong magnetic order, or give one to a crystal that really has none.", "Where Cu is beyond divalent, the gap and the moments can be false: r²SCAN with a U gave both to LaCuO₃, whose films are paramagnetic metals (Wang et al., arXiv:2504.07369, 2025)."], "caution": "The crystal's structure or ground state is in some doubt; see the notes after the results.", "structure": {"cell": {"a": 12.244, "b": 5.27, "c": 7.701}, "sites": [["Bi", "4c", 0.0567, 0.25, 0.1466], ["Cu", "4c", 0.1307, 0.25, 0.7209], ["Cu", "4c", 0.3041, 0.25, 0.4585], ["As", "4c", 0.373, 0.25, 0.9796], ["O", "4c", 0.3771, 0.25, 0.7629], ["O", "4c", 0.4974, 0.25, 0.0676], ["O", "8d", 0.0885, 0.502, 0.8913], ["O", "8d", 0.1997, 0.0053, 0.5587]], "relaxed_in": "r²SCAN+U (U = 3 eV on Cu)", "starting_structure": "a calculated one from the Materials Project"}, "values": {"filled_shells": {"Bi 6s": {"electrons_per_atom": 1.8, "centre_eV": -8.05, "lower_mark_eV": -10.0, "upper_mark_eV": -1.1}, "Bi 6p": {"electrons_per_atom": 1.3, "centre_eV": -3.48, "lower_mark_eV": -5.9, "upper_mark_eV": -0.9}, "Cu 3d": {"electrons_per_atom": 9.2, "centre_eV": -3.43, "lower_mark_eV": -5.6, "upper_mark_eV": -1.6}, "As 4s": {"electrons_per_atom": 0.5, "centre_eV": -9.02, "lower_mark_eV": -9.8, "upper_mark_eV": -5.9}, "As 4p": {"electrons_per_atom": 1.2, "centre_eV": -5.21, "lower_mark_eV": -6.7, "upper_mark_eV": -2.5}, "O 2p": {"electrons_per_atom": 5.0, "centre_eV": -2.98, "lower_mark_eV": -6.5, "upper_mark_eV": -0.8}}, "shares_within_0.3_eV_of_the_valence_band_top_percent": {"O 2p": 71, "Cu 3d": 19, "Bi 6s": 4, "Bi 6p": 3, "the rest": 3}, "shares_within_0.3_eV_of_the_conduction_band_bottom_percent": {"Cu 3d": 66, "O 2p": 25, "Bi 6p": 2, "As 4p": 1, "the rest": 6}, "shares_of_the_highest_filled_state_percent": {"O 2p": 76, "Cu 3d": 21, "the rest": 3}, "shares_of_the_lowest_empty_state_percent": {"Cu 3d": 67, "O 2p": 23, "Bi 6p": 3, "As 4s": 1, "the rest": 7}}, "ground_state": {"method": "r²SCAN+U", "program": "our DFT code", "energy_above_hull_meV_per_atom": 6, "magnetic_order": "antiferromagnetic"}, "notes_on_the_results": {"notes": ["The remaining notes are on the crystal's structure and ground state.", "In its magnetic order, a distortion shifts atoms by up to 0.01 Å, which is averaged out in the structure that is given.", "The electrons with a U may settle in several states, and this is the lowest that a search found in this cell."]}, "run_times": {"this_property": ["Our DFT code, r²SCAN+U single point with density of states (80 atoms, 3×3×3 k-mesh, 245-point k-mesh for the density of states, spin-polarised): 14 min on 16 vCPUs (AMD EPYC)."]}}